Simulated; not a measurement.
{"formula": "DyMnSi", "space_group": "Pnma", "property": "electric field gradients and quadrupole couplings", "method": {"name": "r²SCAN", "program": "our DFT code", "known_error": "In our tests on 74 crystals, none a known magnet or with a U, 83 quadrupole couplings lay typically 10% from the measured ones, but small ones can be far off, and in four salts with nearly degenerate d orbitals Fe's Mössbauer splittings were mostly 1.6 to 3 times too large."}, "notes": ["The gradients are for atoms at rest. Vzz is the tensor's principal value of largest size. A coupling is the size of eQVzz/h, for the isotope's tabulated quadrupole moment Q (Stone, IAEA, INDC(NDS)-0833, 2021).", "The gradients are those of the magnetic state, whose order, uneven filling of the orbitals or slight distortion can give a site a gradient or an asymmetry that the structure's symmetry forbids. Where it makes a site's atoms differ, the largest is given. An NQR line leaves out the hyperfine field of that order, which would split it.", "In our tests on five metals of lanthanides with 4f in the core, each relaxed in both codes, our DFT code's and VASP's gradients at atoms other than the lanthanide and Pt differed by up to a quarter, and small ones and their asymmetries by more.", "Any hyperfine field from the 4f moments of Dy is left out.", "The remaining notes are on the crystal's structure and ground state.", "A real form can lie above another if it is made at high pressure or temperature. DFT can also misrank two forms, as r²SCAN puts rutile above anatase, and hcp Co above bcc.", "Dy is calculated as trivalent, with its 4f electrons held in the core, so their moment and levels are left out. Its PAW file is pslibrary's, regenerated with an added f projector that was set by agreement with VASP.", "A non-collinear magnetic order, of which none was calculated, may be lower.", "r²SCAN can give a metal moments that are too large, or that the real one lacks, and can choose the wrong order.", "r²SCAN's large moments on Mn made several metals' volumes over 5% too large in our tests."], "caution": "Some of these results are doubtful; see the notes after them.", "structure": {"cell": {"a": 6.964, "b": 4.121, "c": 7.931}, "sites": [["Dy", "4c", 0.0171, 0.25, 0.1844], ["Mn", "4c", 0.1456, 0.25, 0.5626], ["Si", "4c", 0.2796, 0.25, 0.8865]], "relaxed_in": "r²SCAN", "starting_structure": "a calculated one from the Materials Project"}, "values": {"sites": {"Dy": {"Vzz_1e21_V_per_m2": null}, "Mn": {"Vzz_1e21_V_per_m2": 1.76, "asymmetry": 0.94, "Vzz_axis": "at 84° to its shortest bond (to Si)", "isotope": "55Mn", "quadrupole_coupling_size_MHz": 14.1, "highest_NQR_line_MHz": 3.76}, "Si": {"Vzz_1e21_V_per_m2": 1.88, "asymmetry": 0.31}}}, "ground_state": {"method": "r²SCAN", "program": "our DFT code", "energy_above_hull_meV_per_atom": 7, "magnetic_order_without_4f_moments": "antiferromagnetic"}, "notes_on_the_results": {"notes": ["In 10²¹ V/m², Vzz comes out as −4.78 (asymmetry 0.84) at Dy. That isn't given as a value, since the 4f electrons are frozen as a round shell, which leaves out their own gradient.", "By Löwdin's projections, Mn's d orbitals hold 5.56 electrons, and dxy + dx²−y² − (dxz + dyz)/2 − dz² is +0.08, with z along the axis of Vzz. These counts move charge from anions to cations, so they compare only between sites with like neighbours, and to about 0.03 electron. A positive imbalance makes Vzz more positive, but uneven p orbitals, which aren't counted, often outweigh it.", "At Si, a coarser mesh of k-points may change the gradient by up to a quarter, or by 0.04 × 10²¹ V/m² where it is small.", "Where the asymmetry is near 1, Vzz's sign and axis say little.", "The remaining notes are on the crystal's structure and ground state.", "The crystal lies 7 meV per atom above another structure of this formula, one built by analogy with a form of YMnSi, in space group P4/nmm."]}, "run_times": {"this_property": ["Our DFT code, r²SCAN single point with electric field gradients, 2 runs (12 atoms, spin-polarised): 60 s (400 k-points) and 98 s (840 k-points) on 16 vCPUs (AMD EPYC).", "Our DFT code, r²SCAN single point (12 atoms, 400 k-points, spin-polarised): 61 s on 16 vCPUs (AMD EPYC).", "Together these used 58 vCPU-minutes."]}}